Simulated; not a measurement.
{"formula": "Cr6NiRh5", "space_group": "Immm", "property": "magnetic ground state among collinear orders", "method": {"name": "r²SCAN", "program": "dft", "known_error": "On metals of V to Ni other than oxides and halides in our tests, it told rightly whether a magnet has a net moment or is an antiferromagnet in 82 of 96, made strong magnets' net moments 14% too large on average, and gave moments to 13 of 22 that have no magnetic order. Its competing phases and elements may have used any of our builds. Put on one zero, their energies agreed within 0.13 meV per atom in nine of ten, but about one magnetic run in fifty ended in another state."}, "notes": ["The moments are spins alone, and a site's is that within a sphere whose radius is about 0.4 of its atom's shortest bond.", "A label such as Cr1 counts that element's sites, in the structure's order.", "r²SCAN puts the magnetic metals Cr, Fe and Co too low in energy beside many of their compounds, so one that has been made can seem unstable, most of all where that element is among its competing phases.", "Plain r²SCAN's moments in the antiferromagnetic metals that we tested were about right where the measured ones are large, but 1 to 2 μB too high where those are about 2 μB or less. Plain r²SCAN also gives moments, small or large, to many metals that have no magnetic order.", "r²SCAN's large moments on Cr made several metals' volumes over 5% too large in our tests."], "caution": "Some of these results are doubtful; see the notes after them.", "values": {"magnetic_order": "antiferromagnetic", "kind_of_order_is_decided_in_this_method": true, "net_moment_μB_per_formula_unit": 0.0, "site_moments_μB": {"Cr1": [2.81, -2.81], "Cr2": [2.86, -2.86], "Ni": [0.05, -0.05]}, "list_of_orders": [{"order": "the ground state's order (spins opposed in all of the Cr1–Cr2 pairs at 2.66 Å, all of the Cr2–Cr2 pairs at 2.82 Å and none of the Cr1–Cr1 pairs at 3.56 Å)", "energy_meV_per_magnetic_atom": -91}, {"order": "spins opposed in all of the Cr1–Cr2 pairs at 2.66 Å, none of the Cr2–Cr2 pairs at 2.82 Å and none of the Cr1–Cr1 pairs at 3.56 Å", "energy_meV_per_magnetic_atom": 0}, {"order": "spins opposed in half of the Cr1–Cr2 pairs at 2.66 Å, half of the Cr2–Cr2 pairs at 2.82 Å and all of the Cr1–Cr1 pairs at 3.56 Å", "energy_meV_per_magnetic_atom": 0.2}]}, "structure": {"cell": {"a": 3.789, "b": 7.392, "c": 11.394}, "sites": [["Cr", "4g", 0, 0.2472, 0], ["Cr", "8l", 0, 0.2515, 0.3354], ["Ni", "2b", 0, 0.5, 0.5], ["Rh", "2c", 0.5, 0.5, 0], ["Rh", "4i", 0, 0, 0.1616], ["Rh", "4j", 0.5, 0, 0.3313]], "relaxed_in": "r²SCAN", "starting_structure": "a calculated one from the Alexandria database"}, "ground_state": {"method": "r²SCAN", "program": "dft", "energy_above_hull_meV_per_atom": 14}, "notes_on_the_results": {"notes": ["By their coarse meshes of k-points, the list's energies can be several meV off.", "Spins are opposed in all of the Cr1–Cr2 pairs at 2.67 Å and in all of the Cr2–Cr2 pairs at 2.72 Å. The spins form alternating (100) layers, 1.9 Å apart.", "This is the lowest state found from 27 collinear starts. The list's distances and energies, per Cr, are from rougher runs with fewer k-points, on the structure relaxed from parallel spins. With the two compared states relaxed and with the full k-points, this state lies 104 meV per Cr below the state that parallel spins led to. Some spins of a parallel start turned over by themselves, so there is no relaxed parallel state to compare with. The list leaves out further states, from +21 up."]}}